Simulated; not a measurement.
{"formula": "TeO2", "space_group": "P4_12_12", "property": "second-order optical susceptibility", "method": {"name": "the symmetry of the structure as r²SCAN relaxed it, within 0.03 Å", "program": "dft", "known_error": "It is exact for that structure, but the relaxation can lose a weak distortion, and can't find one that the starting structure's symmetry forbids."}, "notes": ["It is zero at low frequency, since the point group allows only d₁₄ = −d₂₅, which Kleinman's symmetry forbids there. At higher frequencies d₁₄ needn't be zero.", "The values leave out spin–orbit coupling.", "The remaining notes are on the crystal's structure and ground state.", "The gap in r²SCAN is typically 20 to 30% too narrow, by our tests."], "structure": {"cell": {"a": 4.845, "c": 7.704}, "sites": [["Te", "4a", 0.0299, 0.0299, 0], ["O", "8b", 0.1389, 0.262, 0.184]], "relaxed_in": "r²SCAN", "starting_structure": "a calculated one from the Materials Project"}, "values": {"powder_d_pm_per_V": 0.0, "largest_d_with_pump_and_harmonic_polarised_alike_pm_per_V": 0.0}, "ground_state": {"method": "r²SCAN", "program": "dft", "energy_above_hull_meV_per_atom": 0, "magnetic_order": "none"}, "notes_on_the_results": {"notes": ["The remaining notes are on the crystal's structure and ground state.", "The crystal's relaxation began in space group P2_12_12_1 with 12 atoms in the primitive cell, and ended within 0.03 Å of the higher symmetry of space group P4_12_12."]}}